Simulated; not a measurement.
{"formula": "ErTaO4", "space_group": "C2/c", "property": "lattice thermal conductivity", "of": {"temperature_K": 300}, "method": {"name": "the phonons' Boltzmann equation with three-phonon, four-phonon and isotope scattering, and wave-like tunnelling between branches, on forces from r²SCAN", "program": "Our DFT code, phono3py 4.13 and FourPhonon 1.3, with our own scripts for the force constants", "known_error": "In our test of r²SCAN near 300 K on 44 crystals that are bonded in three dimensions, it lay typically 13% above single crystals' measured values and 50% above polycrystals', and one in ten was off by a factor of 2."}, "notes": ["The crystal is taken as perfectly ordered, and any mixing of its elements on one kind of site, as in a solid solution, would usually lower the conductivity, and greatly if their masses differ widely.", "The conductivity is a mean over directions, for the perfect lattice as it is at 0 K, whether or not that survives to this temperature.", "The force constants were fitted to the forces in 118 randomly displaced supercells, with Born charges found by perturbation theory in our DFT code with r²SCAN.", "The strongest bonds set the cubic forces' share, which says little of a loosely held atom.", "The carriers' medians are weighted by the heat that each mode carries, and that of the free path needn't be the product of the other two. These medians follow whichever modes still carry the heat, so more scattering can raise them.", "Branches are counted from the lowest at each wavevector.", "The phonons' mesh has 770 wavevectors, and a listed mode's share of the heat is that of all its equivalent wavevectors together. The modes nearest Γ also stand for the longer waves that the mesh misses, so their shares, and those of the lowest frequencies, depend on the mesh.", "Tunnelling between branches is in the conductivity, and is left out of the shares of the heat and of the medians.", "The 4f levels of Er, which scatter phonons and hold heat in a real crystal, are left out.", "An element's sites are numbered in the order in which the structure lists them.", "Wavevectors q are in the reciprocal axes of the conventional cell. After ≡ comes the shortest equivalent one.", "Our tests of these vibrations against measurement had no crystal with a partly filled 4f shell in the core.", "The values leave out spin–orbit coupling.", "The remaining notes are on the crystal's structure and ground state.", "Er is calculated as trivalent, with its 4f electrons held in the core, so their moment and levels are left out. Its PAW file is pslibrary's, regenerated with an added f projector that was set by agreement with VASP.", "The gap in r²SCAN is usually too narrow, but the 4f levels that are left out, above all Pr's and Tb's, can really lie inside a wide gap, and make the real one narrower still.", "The ground state's values with spin–orbit coupling are our DFT code's without it, plus the changes that VASP finds in r²SCAN, since our DFT code can't add it with our PAW files that hold 4f electrons in the core."], "structure": {"cell": {"a": 6.944, "b": 10.861, "c": 5.038, "beta": 130.93}, "sites": [["Er", "4e", 0, 0.1311, 0.25], ["Ta", "4e", 0, 0.603, 0.25], ["O", "8f", 0.1598, 0.289, 0.6605], ["O", "8f", 0.2452, 0.4687, 0.2148]], "relaxed_in": "r²SCAN", "starting_structure": "a calculated one from the Materials Project"}, "values": {"conductivity_W_per_m_K": 6.0, "conductivity_by_axis_W_per_m_K": {"a": 7.0, "b": 4.5, "c": 6.8}, "principal_conductivities_W_per_m_K": [4.5, 6.4, 7.0], "isotopically_pure_conductivity_W_per_m_K": 6.0, "conductivity_in_100_nm_grains_W_per_m_K": 4.3, "conductivity_by_axis_within_one_100_nm_grain_W_per_m_K": {"a": 5.2, "b": 3.1, "c": 5.0}, "frequency_below_which_heat_is_carried_in_100_nm_grains_cm-1": {"50%": 86, "90%": 365}, "percent_of_heat_by_the_lowest_three_branches_in_100_nm_grains": 57, "lattice_thermal_diffusivity_mm2_per_s": 2.3, "isochoric_heat_capacity_MJ_per_m3_K": 2.63, "heat_carriers": {"median_free_path_nm": 24, "median_speed_km_per_s": 2.7, "median_lifetime_ps": 7.9, "percent_of_heat_capacity_that_carries_half_the_heat": 1.1}, "frequency_below_which_heat_is_carried_cm-1": {"50%": 66, "90%": 289}, "percent_of_heat_by_frequency_cm-1": {"0 to 50": 35, "50 to 100": 32, "100 to 150": 13, "150 to 200": 5, "200 to 250": 3, "250 to 300": 2, "300 to 350": 2, "350 to 400": 2, "400 to 450": 1, "over 450": 4}, "percent_of_heat_by_branch": {"1": 17, "2": 28, "3": 24, "4": 2, "5": 3, "6": 4, "7 to 36": 23}, "modes_that_carry_the_most_heat": [{"branch": 3, "at": "q = (0, 0, 1/11)", "equivalent_wavevectors": 2, "frequency_cm-1": 44, "speed_km_per_s": 5.4, "lifetime_ps": 38, "percent_of_heat": 3.0}, {"branch": 3, "at": "q = (1/7, 0, 0)", "equivalent_wavevectors": 2, "frequency_cm-1": 52, "speed_km_per_s": 5.6, "lifetime_ps": 34, "percent_of_heat": 2.8}, {"branch": 3, "at": "q = (0, 1/5, 0)", "equivalent_wavevectors": 2, "frequency_cm-1": 31, "speed_km_per_s": 5.0, "lifetime_ps": 52, "percent_of_heat": 2.7}, {"branch": 2, "at": "q = (1/7, 0, −1/11)", "equivalent_wavevectors": 2, "frequency_cm-1": 25, "speed_km_per_s": 3.4, "lifetime_ps": 87, "percent_of_heat": 2.5}, {"branch": 2, "at": "q = (0, 0, 1/11)", "equivalent_wavevectors": 2, "frequency_cm-1": 25, "speed_km_per_s": 3.1, "lifetime_ps": 81, "percent_of_heat": 2.1}, {"branch": 2, "at": "q = (1/7, 1/5, −1/11)", "equivalent_wavevectors": 4, "frequency_cm-1": 29, "speed_km_per_s": 3.0, "lifetime_ps": 56, "percent_of_heat": 2.0}, {"branch": 2, "at": "q = (0, 1/5, 1/11)", "equivalent_wavevectors": 4, "frequency_cm-1": 30, "speed_km_per_s": 2.9, "lifetime_ps": 49, "percent_of_heat": 1.8}, {"branch": 3, "at": "q = (1/7, 1/5, 0)", "equivalent_wavevectors": 4, "frequency_cm-1": 57, "speed_km_per_s": 5.1, "lifetime_ps": 16, "percent_of_heat": 1.8}], "heat_capacity_weighted_anharmonic_linewidth_percent_of_frequency": 2.2, "cubic_forces_at_classical_thermal_displacements_percent_of_harmonic": 14, "four_phonon_percent_of_heat_carrying_phonons_scattering": 5, "tunnelling_percent_of_conductivity": 7}, "ground_state": {"method": "r²SCAN", "program": "our DFT code", "energy_above_hull_meV_per_atom": 0, "magnetic_order_without_4f_moments": "none"}, "notes_on_the_results": {"notes": ["The direction of the lowest principal value lies along b.", "The conductivity would be 5% higher without four-phonon scattering, and unchanged in the relaxation-time approximation.", "Our own correction for the longest sound waves, which phono3py's mesh samples poorly, gives 13% of the conductivity.", "The grains' walls are taken to scatter every phonon. The conductivity in grains includes 0.39 W/(m K) of tunnelling, which was calculated again with the walls' scattering added to the modes' widths. The values by axis within one grain include tunnelling.", "Tunnelling isn't calculated again for the mean values without four-phonon scattering and with one isotope of each element, but is held at 0.39 W/(m K).", "By the fitted force constants, the lowest optical mode at Γ is 108 cm⁻¹, moving the atoms mostly along b, with 52% of its kinetic energy on Ta and 39% on Er; and the lowest mode of the waves that double the cell, at the zone-boundary point q = (1, 0, 0) ≡ (0, 1, 0), is 63 cm⁻¹, with 57% of its kinetic energy on Ta, 31% on Er and 12% on O (10% on O2). A mode can be low because its atoms are heavy, so these shares needn't show which atom is held most loosely.", "A separate calculation of its harmonic spectrum, by frozen waves, found no imaginary mode at its own wavevectors."]}, "run_times": {"this_property": ["Drawing of randomly displaced supercells: 2 s on 4 vCPUs (AMD EPYC).", "Our DFT code, r²SCAN single point, 108 runs: from 8 s (36 atoms, 4 k-points) to 27 s (60 atoms, 6 k-points) on 4 vCPUs (AMD EPYC), summing to 34 min.", "Our DFT code, r²SCAN single point, 14 runs (60 atoms): from 9 s (2×2×2 k-mesh) to 15 s (12 k-points) on 16 vCPUs, summing to 2.6 min.", "Our DFT code, r²SCAN DFPT permittivity and Born charges with their ground state (12 atoms, 75 k-points, 144-point k-mesh for the field's response in a reduced basis, 672-point k-mesh for the sum of the electric susceptibility): 1.8 min on 16 vCPUs (AMD EPYC).", "phono3py and FourPhonon, phonon Boltzmann transport with three-phonon scattering and randomly sampled four-phonon processes, after a fit of force constants to given forces (12 atoms, 770 three-phonon q-points): 8.8 min on 16 vCPUs (AMD EPYC).", "Together these used 5.8 vCPU-hours."]}}